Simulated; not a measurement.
{"formula": "ScHf2NiIr2Al3", "space_group": "Amm2", "property": "Mössbauer parameters", "of": {"nucleus": "193Ir"}, "method": {"name": "r²SCAN", "program": "dft", "known_error": "These runs use's own PAW data, which differ from the ground state's."}, "notes": ["Spin–orbit coupling is left out, which can move the gradients at and beside Hf and Ir. In our tests it moved some heavy elements' by next to nothing, and Bi's in Bi₂Se₃ by over half."], "values": {"sites": {"Ir": {"isomer_shift_mm_per_s": 1.82, "quadrupole_splitting_mm_per_s": 6.09, "Vzz_1e21_V_per_m2": 39.5, "asymmetry": 0.05, "Vzz_axis": "along a"}}}, "structure": {"cell": {"a": 3.359, "b": 12.356, "c": 7.141}, "sites": [["Sc", "2a", 0, 0, 0], ["Hf", "4d", 0, 0.2012, 0.3957], ["Ni", "2a", 0, 0, 0.5895], ["Ir", "4e", 0.5, 0.1696, 0.0988], ["Al", "2b", 0.5, 0, 0.343], ["Al", "4e", 0.5, 0.123, 0.7222]], "relaxed_in": "r²SCAN", "starting_structure": "a calculated one from the Open Quantum Materials Database"}, "ground_state": {"method": "r²SCAN", "program": "dft", "energy_above_hull_meV_per_atom": 28, "magnetic_order": "none"}, "notes_on_the_results": {"notes": ["The parameters are for atoms at rest. Velocities are for the γ ray of 73 keV. The splitting has the sign of eQVzz, for the ground level's tabulated quadrupole moment Q of +751 mb (Stone, IAEA, INDC(NDS)-0833, 2021).", "By Löwdin's projections in the DFT code, Ir's d orbitals hold 8.05 electrons, and dxy + dx²−y² − (dxz + dyz)/2 − dz² is +0.03, with z along the axis of Vzz. These counts move charge from anions to cations, so they compare only between sites with like neighbours, and to about 0.03 electron. A positive imbalance makes Vzz more positive, but uneven p orbitals, which aren't counted, often outweigh it.", "The isomer shift is against Ir metal, from the density at the nucleus by a straight line that is fitted to the measured shifts of 7 sites. So few sites make the known error itself unsure, and five of them are complex ions, which we calculated in salts of our own choice."]}, "run_times": {"this_property": ["r²SCAN single point with electric field gradients (9 atoms, 2,688 k-points): 2.1 min on 4 vCPUs (Intel Xeon).", "r²SCAN single point with electric field gradients on a coarser k-mesh as a check (9 atoms, 1,260 k-points): 2.1 min on 4 vCPUs (Intel Xeon).", "r²SCAN single point (9 atoms, 600 k-points): 55 s on 4 vCPUs (AMD EPYC).", "Together these used 21 vCPU-minutes."]}}